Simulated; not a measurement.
{"formula": "Y5Si3C", "space_group": "P6_3/mcm", "property": "orbital make-up of the electronic states", "method": {"name": "r²SCAN, with Löwdin's projections of the states", "program": "our DFT code", "known_error": "In our tests on 61 crystals, our DFT code and VASP agreed within 0.05 eV on a centre and 1 point on a share nine times in ten, but another choice of orbitals often changes a share by 10 to 60% of itself, and typically moves a centre by 0.1 eV, or by 0.3 for an early metal's d and 0.7 for a metal's p."}, "notes": ["Our DFT code projects the states on free atoms' orbitals, made orthogonal by Löwdin's method, and our own script averages over energy, so counts and shares are approximate.", "A shell's centre is the mean energy of the middle 80% of its filled states, over all its element's atoms, and its marks are the means around their 10% and 90% points. Its count includes its share of the bonds, so a formally empty shell has one too.", "Energies are from the Fermi level, and states are counted down to −17 eV. A shell may have gaps between its marks, so its centre is a mean and needn't be a level. Weight in a distant band can pull a mark far out, and the centre too.", "Densities of states are of both spins, and are converged to about 5%, except beside narrow peaks and in dips. Those at the Fermi level are averaged over about 0.1 eV, so beside a steep edge they take in its tail.", "The rest of the states lies in shells that aren't named, such as most elements' outer s, or in no orbital, as between the atoms. Most metals' empty p shells aren't projected on, so their neighbours' counts and shares take in part of that weight.", "The d shell of Y is wide enough to take in part of the neighbours' states, so its weight in the filled states and at the Fermi level can be too high."], "structure": {"cell": {"a": 8.448, "c": 6.476}, "sites": [["Y", "4d", "1/3", "2/3", 0], ["Y", "6g", 0.2217, 0, 0.25], ["Si", "6g", 0.5888, 0, 0.25], ["C", "2b", 0, 0, 0]], "relaxed_in": "r²SCAN", "starting_structure": "a calculated one from the Materials Project"}, "values": {"filled_shells": {"Y 4d": {"electrons_per_atom": 2.0, "centre_eV": null, "lower_mark_eV": null, "upper_mark_eV": -0.4}, "Si 3p": {"electrons_per_atom": 3.2, "centre_eV": -1.76, "lower_mark_eV": -3.2, "upper_mark_eV": -0.5}, "C 2p": {"electrons_per_atom": 3.3, "centre_eV": -1.61, "lower_mark_eV": -2.9, "upper_mark_eV": -0.5}}, "states_at_the_fermi_level_per_eV_per_atom": 0.7, "mean_states_per_eV_per_atom_in_ranges_from_the_fermi_level": {"−1.5 to 0 eV": 0.7, "−0.3 to 0 eV": 0.66, "0 to 0.3 eV": 0.38, "0 to 1.5 eV": 0.46}, "shares_at_the_fermi_level_percent": {"Y 4d": 53, "Si 3p": 31, "C 2p": 12, "the rest": 4}, "states_at_the_fermi_level_per_eV_per_atom_of_its_element": {"Y 4d": 0.67, "Si 3p": 0.65, "C 2p": 0.78}}, "ground_state": {"method": "r²SCAN", "program": "our DFT code", "energy_above_hull_meV_per_atom": 48, "magnetic_order": "none"}, "notes_on_the_results": {"notes": ["Part of Y 4d lies far down, among the s bands, which pull its lower mark down to −6.9 eV, and can pull its centre too, which comes out at −2.17 eV, so neither is given as a value.", "Within 1.5 eV of the Fermi level the density of states, per eV and atom and averaged over about 0.1 eV, is highest (1.12) at the lower end of that range. Within 1.5 eV of the Fermi level it is lowest (0.16) at +0.25 eV."]}, "run_times": {"this_property": ["Our DFT code, r²SCAN single point with density of states (18 atoms, 150 k-points, 810-point k-mesh for the density of states): 19 s on 16 vCPUs (AMD EPYC)."]}}